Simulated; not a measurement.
{"formula": "Ni2AuIn", "space_group": "I-4m2", "property": "relaxed structure and formation energy", "method": {"name": "r²SCAN", "program": "our DFT code", "known_error": "On alloys and other crystals with few anions or none in our tests, it missed measured formation enthalpies by 0.05 eV per atom and volumes by 1.5% on average. Its competing phases and elements may have used any of our builds. Put on one zero, their energies agreed within 0.13 meV per atom in nine of ten, but about one magnetic run in fifty ended in another state."}, "notes": ["A learned potential took the relaxation's first steps, and DFT finished it. No distortion of lower symmetry was looked for, except any that an order of spins or orbitals brings, so the crystal may be unstable against one.", "The values with spin–orbit coupling rest on a further run, with no atom moved. All the others leave it out. In our tests on six compounds, our DFT code and VASP differed by 0.01 eV per atom on average in the coupling's effect on the formation energy.", "The hull is built from a list of measured and predicted phases of these elements, in the same method. Most of those were relaxed by a learned potential and then loosely by DFT, which in a few left the potential's cell as it was.", "In our tests the cohesive energies of 22 transition metals missed by 0.4 eV per atom on average, and a compound carries its elements' errors in proportion.", "The states at the Fermi level are averaged over about 0.1 eV.", "A label such as Ni1 counts that element's sites, in the structure's order.", "The formation energy is relative to ferromagnetic fcc Ni, fcc Au and tetragonal In."], "structure": {"cell": {"a": 3.839, "c": 7.847}, "sites": [["Ni", "2a", 0, 0, 0], ["Ni", "2c", 0, 0.5, 0.25], ["Au", "2b", 0, 0, 0.5], ["In", "2d", 0, 0.5, 0.75]], "relaxed_in": "r²SCAN", "before_relaxation": {"source": "a calculated one from the Alexandria database", "space_group": "I-4m2", "cell": {"a": 3.885, "c": 7.95}, "sites": [["Ni", "2a", 0, 0, 0], ["Ni", "2c", 0, 0.5, 0.25], ["Au", "2b", 0, 0, 0.5], ["In", "2d", 0, 0.5, 0.75]]}}, "values": {"formation_energy_eV_per_atom": -0.032, "energy_above_hull_meV_per_atom": 108, "cohesive_energy_eV_per_atom": 3.81, "band_gap_eV": 0.0, "states_at_fermi_level_per_eV_per_atom": 0.5, "unenhanced_sommerfeld_coefficient_mJ_per_K2_per_mol_of_atoms": 1.19, "density_g_per_cm3": 12.33, "volume_Å3_per_atom": 14.46, "magnetic_order": "none", "formation_energy_with_spin_orbit_eV_per_atom": -0.048, "band_gap_with_spin_orbit_eV": 0.0, "states_at_fermi_level_with_spin_orbit_per_eV_per_atom": 0.52, "dimensions_of_bonding": 3, "is_polar": false, "nearest_neighbours_Å": {"Ni–Au": 2.71, "Ni–In": 2.71}, "neighbours": {"Ni1": "4 Au at 2.71 Å, 4 Ni at 2.74 Å and 4 In at 2.74 Å [cuboctahedron]", "Ni2": "4 In at 2.71 Å, 4 Ni at 2.74 Å and 4 Au at 2.74 Å [cuboctahedron]", "Au": "8 Ni (4 at 2.71 and 4 at 2.74 Å) and 4 In at 2.74 Å [cuboctahedron]", "In": "8 Ni (4 at 2.71 and 4 at 2.74 Å) and 4 Au at 2.74 Å [cuboctahedron]"}, "shortest_distances_of_other_pairs_Å": {"Au–Au": 3.84, "In–In": 3.84}, "lowest_mixture_of_other_formulas": [{"formula": "AuIn", "space_group": "Cmcm", "share_of_atoms": 0.5, "formation_energy_eV_per_atom": -0.28, "structure_is_from": "our own calculations"}, {"formula": "Ni", "share_of_atoms": 0.5}], "energy_above_that_mixture_meV_per_atom": 108}, "notes_on_the_results": {"notes": ["Another structure of this formula, one from the Materials Project in space group Fm-3m, lies 44 meV per atom below the crystal. That structure has a formation energy of −0.076 eV per atom and 14.4 Å³ per atom, and is listed with 4 atoms in its primitive cell. On its own mesh of k-points, that structure's gap is zero in r²SCAN.", "No lower state came from starting with parallel or opposed spins."]}, "run_times": {"relaxation_and_ground_state": ["The learned potential PET-OMat, first guess at the structure, which DFT may not use (4 atoms): 10 s on 4 vCPUs (AMD EPYC).", "Our DFT code, r²SCAN single point, 10 runs: from 8 s (4 atoms, 147 k-points, spin-polarised) to 62 s (8 atoms, 300 k-points, spin-polarised, light settings) on 4 vCPUs (Intel Xeon), summing to 4.5 min.", "Our DFT code, r²SCAN relaxation (4 atoms, 600 k-points, 5 steps): 16 s on 4 vCPUs (Intel Xeon).", "Our DFT code, r²SCAN relaxation (4 atoms, 3,456 k-points, 4 steps): 15 s on 16 vCPUs (AMD EPYC).", "Our DFT code, r²SCAN single point with band energies (4 atoms, 800 k-points, bands at 301 k-points): 24 s on 4 vCPUs (Intel Xeon).", "Our DFT code, r²SCAN single point with density of states (4 atoms, 15×15×15 k-mesh): 39 s on 4 vCPUs (Intel Xeon).", "Our DFT code, r²SCAN+SOC single point with density of states (4 atoms, 15×15×15 k-mesh): 42 s on 16 vCPUs (Intel Xeon).", "Together these used 39 vCPU-minutes."]}}